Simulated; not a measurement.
{"formula": "GaVO4", "space_group": "C2/m", "property": "point defect", "of": {"defect": "Si on Ga's site"}, "method": {"name": "r²SCAN supercell at one k-point, searched from several starting structures in PBEsol, corrected for its size, and set against HSE06's band edges", "program": "VASP 6.6.1, with our DFT code for the band edges and the permittivity, and pydefect 0.10.1 for the correction"}, "notes": ["Charges from +1 to −1 were calculated, in a supercell of 96 atoms whose images lie 9.8 Å apart. There, at one mean-value k-point, away from Γ, VASP relaxed ten defect structures with PBEsol, and then, with r²SCAN, the best at each charge that the defect held. A relaxation stops, often at its first step in the second functional, once it is predicted to gain under 4 meV more in the first or 8 meV in the second, and that gain is counted. One that runs out of steps may have up to 50 meV left. The size correction (after Kumagai and Oba) uses a static permittivity of 16 to 75 by axis.", "Only the nearest neighbours are listed, so longer bonds may be left out. In such a compound of V, HSE06's gap may be too wide as well as too narrow, and the levels' depths err with it. The edges' error also passes into the formation energies of charged states, and of those with a shallow or localised carrier.", "The remaining notes are on the crystal's structure and ground state.", "In our tests on thirteen oxides of pentavalent V, the gap in r²SCAN was from 13% narrower than the measured one to 30% wider, and more often wider."], "caution": "Some of these results are doubtful; see the notes after them.", "structure": {"cell": {"a": 12.028, "b": 3.615, "c": 6.548, "beta": 107.58}, "sites": [["Ga", "4i", 0.1991, 0, 0.3076], ["V", "4i", 0.0996, 0, 0.7348], ["O", "4i", 0.0488, 0, 0.3491], ["O", "4i", 0.1366, 0, 0.9978], ["O", "4i", 0.2557, 0, 0.6515], ["O", "4i", 0.3712, 0, 0.3046]], "relaxed_in": "r²SCAN", "starting_structure": "a calculated one from the Alexandria database"}, "values": {"host_band_gap_eV": 3.71, "stable_charges": [1, 0], "further_charges_may_be_stable": true, "transition_levels": [{"charges": "+1/0", "above_valence_band_eV": 2.98, "below_conduction_band_eV": 0.73, "kind": "electron localised at the defect"}], "formation_energy_with_fermi_level_at_valence_band_top_eV": {"+1": -1.8, "0": 1.17}, "formation_energy_with_fermi_level_in_mid_gap_eV": 0.05, "growth_for_these_energies": {"favours_the_defect": "most", "chemical_potentials_from_elements_at_0_K_eV": {"Si": -6.2, "Ga": -3.07}, "in_equilibrium_with": ["the phases into which the crystal would decompose, in its place", "solid Ga₂O₃ from the Materials Project", "solid GaV₃O₉ from Alexandria", "solid SiO₂ from the Materials Project", "solid V₆O₁₃ from the Materials Project"]}, "unpaired_electrons": {"+1": 0, "0": 1}, "capture_of_a_carrier": {"charge_before": 0, "captures": "hole", "zero_phonon_line_eV": 2.98, "relaxation_energy_eV": 0.78, "mean_phonon_energy_meV": 86, "huang_rhys_factor": 9.0, "classical_barrier_to_nonradiative_capture_eV": 1.55, "emission_peak_if_radiative_eV": 2.2, "emission_width_at_300_K_eV": 0.63}}, "ground_state": {"method": "r²SCAN", "program": "our DFT code", "energy_above_hull_meV_per_atom": 24, "magnetic_order": "none"}, "notes_on_the_results": {"notes": ["Aligned by the mean electrostatic potential, HSE06's valence-band top lies 0.69 eV below r²SCAN's, and its conduction-band bottom 0.50 eV above r²SCAN's, whose gap is 2.53 eV with the supercell's settings. Unless it is said below, a deep level stays put while those edges move, so its depth changes by that edge's shift.", "At the level (+1/0) the electron is localised on a single V (one with 6 O neighbours). Its energy is taken from the orbital that it fills, in the distorted cell with that orbital empty, since r²SCAN would spread it out, and moves with the conduction-band bottom from r²SCAN to HSE06. It isn't known whether the defect can turn negative, since no starting structure put a second electron into the first one's distortion.", "At a charge of +1, it has 6 O at 1.75 to 1.93 Å, where Ga had 6 O at 1.88 to 2.15 Å. At a charge of 0 the defect has the localised electron. 76% of its orbital is on one V, with 8% on one O nearby. The V's 6 bonds to O, of 1.65 to 2.31 Å, change by between −0.07 and +0.12 Å.", "These energies put the crystal 9 meV per atom above its competing phases of other formulas, which is within the functional's error, so it is taken as level with them, which narrows the chemical potentials' range or fixes them.", "At a charge of 0 the defect can capture a hole from the valence-band top, which frees 2.98 eV. The atoms then move, by 1.5 amu^½ Å in mass-weighted distance, and give 0.78 eV to phonons, so the emission peaks at 2.20 eV. Of that relaxation, 0.26 eV is the correction for the cell's size, mostly for the ions' polarisation beyond it. The motion and its forces are only those within the cell. By the forces that set off that motion, the phonons' mean energy is 86 meV, and so the Huang–Rhys factor is 9.0. That makes the band 0.61 eV wide at half its height in the cold, and 0.63 eV at 300 K. The two states' parabolas cross 1.6 eV up, which is the classical barrier to capture without light. Any error in HSE06's gap passes into these energies. Stiff modes rule the phonons' mean energy, so the Huang–Rhys factor is a lower bound. The hole is taken from its band's edge, though by this method it first traps itself in this crystal, by 0.49 eV, which would lower the zero-phonon line by as much. In our tests in GaN, this method's emission peaks were 0.15 to 0.9 eV too low.", "At a charge of −1 the extra electrons spread widely from each of the search's usual starting structures that settled in PBEsol, whose conduction band lies too low. So four distorted starting structures were relaxed again at a k-point where that band lies 0.06 eV higher. None gave a settled structure with those electrons localised in the gap. A DX centre isn't ruled out.", "By this method an electron also traps itself in the perfect crystal, by 0.50 eV, so no more than the rest of its depth binds it to the defect.", "O₂ is taken as no richer than at 1000 K and 1 bar, and all else is at 0 K. With the Fermi level less than 1.80 eV above the valence-band top its energy is below zero, so it would form until it had pushed the Fermi level back.", "The remaining notes are on the crystal's structure and ground state.", "The crystal lies 24 meV per atom above another structure of this formula, one built by analogy with a form of InVO₄, in space group Cmcm."], "on_the_method": {"known_error": "Twenty donors' levels were 0.15 eV from measured ones on average, but the seven deeper than 0.1 eV were 0.4 off and the worst 1.4; formation energies were 0.5 eV off for Schottky and Frenkel pairs, nearly all in halides, and a like calculation of neutral oxygen vacancies was 0.8 eV off."}}, "run_times": {"this_property": ["Our DFT code, r²SCAN single point (12 atoms, 80 k-points): 9 s on 4 vCPUs (Intel Xeon).", "Our DFT code, HSE06 single point with band energies (12 atoms, 80 k-points, bands at 7 k-points): 1.8 min on 16 vCPUs (Intel Xeon).", "Our DFT code, r²SCAN single point with band energies (12 atoms, 196 k-points, bands at 4 k-points): 8 s on 4 vCPUs (Intel Xeon).", "Our DFT code, r²SCAN DFPT Γ-point phonons, permittivity and Born charges with their ground state (12 atoms, 108 k-points, further k-points of its own for the field's response): 27 s on 16 vCPUs (AMD EPYC).", "pydefect, finite-size charge corrections, 17 runs: 2 to 5 s each on 4 vCPUs (AMD EPYC), summing to 63 s.", "Its runs, timed or not, include those on the perfect crystal, and any on an element, but not those behind its hull of competing phases."]}}